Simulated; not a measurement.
{"formula": "C20H14I2N4O2", "space_group": "P-1", "property": "Bader charges", "method": {"name": "r²SCAN+rVV10, with Bader's analysis of an all-electron density by linearised augmented plane waves (LAPW), on the structure that was relaxed by PAW", "program": "dft", "known_error": "We give no figure for the error by LAPW, which is used since the crystal has a C–C bond under 1.3 Å. How the electrons of a short C–C bond, triple or double, are divided between its two carbons is sensitive to the method and the basis, so those carbons' own charges are less sure than an element's mean."}, "notes": ["Sites are numbered by element in the order of the structure's list, and are given only where an element's atoms differ by 0.05 e or more.", "A Bader charge is not an oxidation state: in a salt it's usually smaller, and in an alloy it also counts how the atoms share the space.", "Our own script averages the atoms' charges, and gives any maximum of the density on a bond between two like atoms of a non-metal or metalloid to those atoms.", "The values leave out spin–orbit coupling.", "The remaining notes are on the crystal's structure and ground state.", "In a crystal of molecules, the gap in r²SCAN+rVV10 was typically 35 to 45% narrower than by G₀W₀ in our tests."], "values": {"mean_charges_e": {"C": 0.26, "H": 0.12, "O": -1.25, "N": -1.3, "I": 0.47}, "charges_of_unlike_sites_e": {"C1": -0.01, "C2": -0.06, "C3": 0.55, "C4": -0.01, "C5": 0.55, "C6": -0.23, "C7": 0.0, "C8": -0.2, "C9": 0.41, "C10": 1.55, "H1": 0.06, "H2": 0.04, "H3": 0.52, "H4": 0.06, "H5": 0.04, "H6": 0.04, "H7": 0.07}, "mean_basin_volumes_Å3": {"C": 11.2, "H": 5.8, "O": 18.0, "N": 14.5, "I": 45.4}}, "structure": {"cell": {"a": 4.984, "b": 9.81, "c": 10.52, "alpha": 97.94, "beta": 93.57, "gamma": 101.42}, "sites": [["C", "2i", 0.0354, 0.1044, 0.18], ["C", "2i", 0.0489, 0.4675, 0.5383], ["C", "2i", 0.0669, 0.653, 0.8897], ["C", "2i", 0.1388, 0.3547, 0.2073], ["C", "2i", 0.1654, 0.8934, 0.9165], ["C", "2i", 0.1618, 0.4023, 0.6248], ["C", "2i", 0.1927, 0.2312, 0.2443], ["C", "2i", 0.2674, 0.3441, 0.7045], ["C", "2i", 0.4119, 0.2386, 0.351], ["C", "2i", 0.4469, 0.9398, 0.5372], ["H", "2i", 0.0641, 0.0047, 0.2057], ["H", "2i", 0.1157, 0.5577, 0.9182], ["H", "2i", 0.1614, 0.0897, 0.4467], ["H", "2i", 0.2526, 0.4562, 0.2555], ["H", "2i", 0.2883, 0.9914, 0.9682], ["H", "2i", 0.4336, 0.3377, 0.4166], ["H", "2i", 0.3886, 0.7603, 0.6874], ["O", "2i", 0.2025, 0.9062, 0.5551], ["N", "2i", 0.2183, 0.7749, 0.9515], ["N", "2i", 0.3555, 0.1209, 0.4208], ["I", "2i", 0.466, 0.2739, 0.846]], "relaxed_in": "r²SCAN+rVV10", "starting_structure": "a measured one from the Crystallography Open Database"}, "ground_state": {"method": "r²SCAN+rVV10", "program": "dft", "energy_above_hull_meV_per_atom": 407, "magnetic_order": "none"}, "notes_on_the_results": {"notes": ["The remaining notes are on the crystal's structure and ground state.", "Its volume ends 6% smaller than in the measured structure from which it began. The calculation leaves out thermal and zero-point expansion."]}, "run_times": {"this_property": ["r²SCAN+rVV10 all-electron LAPW single point with Bader charges (42 atoms, 84 k-points): 14 min on 16 vCPUs (Intel Xeon)."]}}